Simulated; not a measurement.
{"material": "amorphous SrTiO₃", "defect": "H in place of O", "method": "These results are calculated by density functional theory, in the hybrid HSE06 unless a key names another functional. The film is modelled by 6 periodic cells, with no surface, which were chosen from 8 for a low energy and a wide gap. First the learned potential PET-MAD-S 1.6 quenched them from the melt at about 60 K/ps, with springs to keep hot anions from pairing. r²SCAN then aged each by keeping whichever of over 100 local disturbances lowered it, and r²SCAN+rVV10 relaxed it to zero stress. Plain r²SCAN then relaxed its atoms once more. Each site is a random O atom of a cell. The film only relaxes about the defect, and isn't melted or annealed with it, so an impurity that was there during growth may be bonded otherwise. Our plane-wave PAW DFT code relaxed each charge at fixed volume and spin, first in r²SCAN (500 eV) from distorted starts and from the neighbouring charges' structures, and then in HSE06 (450 eV) from the best of those, at Γ. Spin–orbit coupling and zero-point motion are left out. Charged cells have Kumagai and Oba's correction, and vertical levels that of Gake et al., both in our own code, with the film's dielectric constants from perturbation theory in r²SCAN, at Γ in one to three of its cells.", "known_error": "In our tests, mostly on vacancies, H and main-group guests in oxides and nitrides, a site's thermodynamic level in HSE06 moved by 0.05 eV in VASP at the same structures (root mean square), by 0.2 in a cell four times as large, and by 0.2 with 60% more starts, which moved a mean of six sites by 0.1. Most hardly moved, and a few by 1 eV or more. Those starts moved HSE06's vertical levels by 0.4 eV, and formation energies in both HSE06 and r²SCAN by 0.2, apart from two sites in Si₃N₄. Where we compared them, HSE06's gaps of such cells lay from about 1.5 eV under measured ones (SiO₂ and AlN) to about 1 over (Nb₂O₅), so whether a level near an edge is in a real film's gap isn't settled.", "check_against_measurements": "In HSE06, eleven vertical levels in amorphous oxides were 0.9 eV from measured absorption, photoemission and detrapping energies (root mean square), which misses our bar of 0.6, though an absorption also has the attraction that these leave out. The error in a change was 1.2 eV, against 2.1 for predicting none. HSE06's thermodynamic levels in two silicate glasses failed against redox potentials in melts: under 80% of pairs were in order, and changes were worse than predicting none. A melt compensates each charge and these cells don't, and the errors follow the defect's charge, by about 1 eV for each unit.", "definitions": "A level is the Fermi level at which two relaxed charges are equal in energy, whatever barrier lies between them. A vertical level keeps the atoms of its first charge, and has no attraction between electron and hole. Each method's edges are its own highest filled and lowest empty levels of the same cell with nothing added. They can be tail states, and they and the film's own traps can lie on the miscoordinated atoms that a fast quench leaves. U is the level at which a charge gains an electron less that at which it loses one. It is given only at sites where every carrier is on or beside the defect, so its mean needn't be the difference of the mean levels. A carrier counts as spread if under about half of it lies in a sphere of 15 atoms' volume. So small a cell can't hold a shallow, hydrogen-like state. A state with no unpaired electron is spin-restricted. Each method has its own state of each charge, which is the lowest that it found, except that one with a spread carrier has to be 0.7 eV lower to count, and one with a carrier trapped elsewhere 0.5 eV. Charges that weren't tried can be lower, as the film itself can trap further carriers. A bond is any contact within 0.45 Å of the covalent radii's sum that no third atom bridges at over 80°. Formation energies have the Fermi level at the method's own valence edge, and exchange atoms with H₂ molecules and O₂ molecules. They leave out what the glass itself gained, where undoing the defect shows a gain. An atom's spin or share is that in its Voronoi cell.", "charges_tried": ["+1", "0", "−1"], "site": "3 of 6", "place_angstrom": [6.11, 11.62, 7.82], "bonds_of_the_O_that_was_there_in_r2scan": "Ti at 1.88, Ti at 2.04, Sr at 2.61, Sr at 2.93 Å", "the_host_cells_atoms_by_number_of_bonds_in_r2scan": {"O": {"3": 5, "4": 50, "5": 7, "6": 1}, "Sr": {"6": 7, "7": 8, "8": 5, "9": 1}, "Ti": {"4": 3, "5": 11, "6": 7}}, "structure_before_relaxing_made_from_the_r2scan_host": {"lattice_angstrom": [[11.276, 0.061, 0.362], [0.058, 11.04, -0.125], [0.376, -0.13, 12.025]], "positions_angstrom": {"O1": [2.14, 9.88, 2.9], "O2": [3.63, 4.56, 11.23], "O3": [3.22, 4.97, 8.41], "O4": [2.1, 11.0, 0.43], "O5": [11.29, 9.67, 11.74], "O6": [5.73, 1.64, 10.66], "O7": [7.1, 1.14, 0.83], "O8": [6.98, 6.11, 3.68], "O9": [2.59, 9.4, 5.46], "O10": [4.28, 10.55, 9.58], "O11": [4.63, 5.08, 3.17], "O12": [5.54, 3.71, 0.81], "O13": [1.53, 6.75, 10.02], "O14": [5.35, 9.68, 12.7], "O15": [8.97, 7.04, 8.96], "O16": [0.37, 9.31, 8.55], "O17": [8.07, 4.92, 1.52], "O18": [10.39, 0.98, 8.86], "O19": [9.94, 7.05, 2.75], "O20": [-0.15, 11.78, 5.2], "O21": [0.63, 2.52, 0.6], "O22": [6.67, 8.73, 8.62], "O23": [0.37, 2.01, 3.26], "O24": [2.42, 8.28, 0.55], "O25": [10.29, 5.78, 11.93], "O26": [4.2, 2.72, 5.02], "O27": [6.93, 2.51, 6.36], "O28": [7.71, 4.92, 7.4], "O29": [10.54, 0.25, 1.98], "O30": [6.43, 3.23, 3.22], "O31": [10.13, 1.13, 11.49], "O32": [0.64, 5.27, 1.4], "O33": [10.93, 3.56, 9.68], "O34": [10.04, 6.41, 5.45], "O35": [1.06, 6.45, 7.1], "O36": [7.2, 9.19, 2.48], "O37": [3.29, 2.39, 9.82], "O38": [5.06, 2.98, 8.04], "O39": [6.09, 7.84, 5.69], "O40": [0.86, 4.46, 4.18], "O41": [3.58, 0.94, 7.33], "O42": [8.44, 3.21, 11.34], "O43": [5.76, 6.49, 1.13], "O44": [10.09, 4.33, 3.09], "O45": [8.73, 1.11, 3.95], "O46": [5.36, 5.22, 5.94], "O47": [4.18, 8.35, 2.67], "O48": [6.08, 4.64, 9.6], "O49": [1.18, 0.4, 10.26], "O50": [10.3, 9.67, 4.11], "O51": [8.26, 2.51, 8.84], "O52": [4.23, 1.44, 2.59], "O53": [9.02, 9.31, 6.89], "O54": [5.28, 0.24, 5.3], "O55": [1.52, 2.73, 6.12], "O56": [1.11, 7.37, 3.73], "O57": [2.7, 3.57, 2.29], "O58": [9.91, 3.28, 6.23], "O59": [3.58, 7.83, 8.31], "O60": [3.52, 6.88, 4.87], "O61": [9.04, 9.82, 9.95], "O62": [7.53, 8.25, 11.92], "Sr63": [7.97, 4.18, 5.0], "Sr64": [3.69, 2.02, 12.33], "Sr65": [10.15, 5.21, 7.72], "Sr66": [8.67, 10.24, 0.58], "Sr67": [9.08, 2.47, 1.73], "Sr68": [6.44, 10.2, 10.55], "Sr69": [2.88, 4.71, 5.82], "Sr70": [5.87, 6.55, 7.92], "Sr71": [1.45, 1.84, 8.29], "Sr72": [8.78, 0.91, 6.92], "Sr73": [6.44, 11.49, 3.05], "Sr74": [0.22, 8.78, 1.76], "Sr75": [10.63, 7.65, 10.56], "Sr76": [1.16, 4.5, 11.0], "Sr77": [7.72, 5.71, 11.25], "Sr78": [2.66, 0.68, 4.68], "Sr79": [0.17, 8.72, 6.07], "Sr80": [8.3, 8.18, 4.55], "Sr81": [3.26, 5.99, 1.32], "Sr82": [2.47, 9.2, 10.27], "Sr83": [4.75, 9.56, 6.96], "Ti84": [6.33, 5.07, 2.27], "Ti85": [11.11, 6.03, 4.12], "Ti86": [11.38, 2.72, 5.44], "Ti87": [0.38, 0.63, 0.08], "Ti88": [5.36, 6.47, 4.74], "Ti89": [2.29, 6.6, 8.41], "Ti90": [4.55, 3.09, 3.28], "Ti91": [6.87, 2.4, 11.86], "Ti92": [0.91, 3.57, 2.28], "Ti93": [6.06, 8.39, 1.34], "Ti94": [9.81, 5.61, 1.68], "Ti95": [2.75, 8.32, 4.05], "Ti96": [10.36, 0.39, 3.93], "Ti97": [4.26, 4.02, 9.63], "Ti98": [9.67, 2.36, 10.08], "Ti99": [4.56, 1.1, 8.98], "Ti100": [6.92, 3.5, 8.09], "Ti101": [8.45, 8.73, 8.5], "Ti102": [3.23, 9.59, 1.41], "Ti103": [5.26, 1.64, 6.4], "Ti104": [10.87, 10.64, 9.9], "H105": [6.11, 11.62, 7.82]}}, "gap_in_hse06_ev": 4.63, "gap_in_r2scan_ev": 3.29, "levels": [{"charges": "+1/0", "above_valence_edge_in_hse06_ev": 3.95, "below_conduction_edge_in_hse06_ev": 0.68, "above_valence_edge_in_r2scan_ev": 3.09, "notes_on_hse06": ["Here the spin changes on the atoms beside the H, and hardly on the H itself."]}, {"charges": "0/−1", "above_valence_edge_in_hse06_ev": 3.8, "below_conduction_edge_in_hse06_ev": 0.83, "above_valence_edge_in_r2scan_ev": 3.35, "notes_on_hse06": ["Here a carrier lies mainly on the film's atoms beyond the defect's first neighbours at charge −1, in a trap that the film has anyway or that the defect made."]}, {"charges": "+1/−1", "above_valence_edge_in_hse06_ev": 3.88, "below_conduction_edge_in_hse06_ev": 0.75, "above_valence_edge_in_r2scan_ev": 3.22, "notes_on_hse06": ["Here a carrier lies mainly on the film's atoms beyond the defect's first neighbours at charge −1, in a trap that the film has anyway or that the defect made."]}], "vertical_levels": [{"from_charge": "0", "to_charge": "+1", "above_valence_edge_in_hse06_ev": 2.78, "below_conduction_edge_in_hse06_ev": 1.85}], "states_in_hse06": [{"charge": "+1", "unpaired_electrons": 0, "lowest_of_the_charges_tried_at_fermi_levels": "below 3.88 eV", "formation_energy_in_hse06_ev": -0.07, "formation_energy_in_r2scan_ev": 0.96, "correction_included_in_hse06_ev": 0.06, "bonds_of_the_added_H": "Ti at 1.89, Ti at 2.12, Sr at 2.66 Å", "unpaired_electrons_tried_in_either_method": [0], "starts": {"HSE06": 1, "r²SCAN": 7}, "largest_force_ev_per_angstrom": 0.049}, {"charge": "0", "unpaired_electrons": 1, "carriers": "on or beside the defect", "formation_energy_in_hse06_ev": 3.89, "formation_energy_in_r2scan_ev": 4.05, "bonds_of_the_added_H": "Ti at 1.92, Ti at 2.04, Sr at 2.58 Å", "atoms_with_most_spin": [{"atom": "Ti99", "spin": 0.8, "from_the_added_atom_angstrom": 1.9, "bonds": "O at 1.81, H at 1.92, O at 2.03, O at 2.06, O at 2.09, O at 2.14 Å"}], "other_minima": [{"uncorrected_energy_over_this_in_hse06_ev": -0.32, "unpaired_electrons": 1, "carriers": "some trapped elsewhere in the film"}, {"uncorrected_energy_over_this_in_hse06_ev": 0.21, "unpaired_electrons": 1}], "unpaired_electrons_tried_in_either_method": [1], "starts": {"HSE06": 3, "r²SCAN": 11}, "largest_force_ev_per_angstrom": 0.037, "relaxed_positions_of_atoms_that_moved_over_0.15_angstrom": {"O6": [5.7, 1.56, 10.8], "O10": [4.33, 10.44, 9.44], "O37": [3.25, 2.47, 9.93], "O38": [5.07, 2.87, 8.14]}}, {"charge": "−1", "unpaired_electrons": 2, "carriers": "some trapped elsewhere in the film", "lowest_of_the_charges_tried_at_fermi_levels": "above 3.88 eV", "formation_energy_in_hse06_ev": 7.69, "formation_energy_in_r2scan_ev": 7.41, "correction_included_in_hse06_ev": 0.21, "bonds_of_the_added_H": "Ti at 1.88, Ti at 2.14, Sr at 2.70 Å", "atoms_with_most_spin": [{"atom": "Ti87", "spin": 0.86, "from_the_added_atom_angstrom": 6.6, "bonds": "O at 1.94, O at 1.97, O at 2.08, O at 2.12, O at 2.15, O at 2.24 Å"}, {"atom": "Ti85", "spin": 0.78, "from_the_added_atom_angstrom": 8.5, "bonds": "O at 1.80, O at 1.99, O at 2.06, O at 2.19, O at 2.19, O at 2.40 Å"}], "other_minima": [{"uncorrected_energy_over_this_in_hse06_ev": 0.79, "unpaired_electrons": 0}], "unpaired_electrons_tried_in_either_method": [0, 2], "starts": {"HSE06": 2, "r²SCAN": 14}, "largest_force_ev_per_angstrom": 0.018, "relaxed_positions_of_atoms_that_moved_over_0.15_angstrom": {"O3": [3.11, 4.86, 8.44], "O4": [2.28, 10.94, 0.34], "O15": [8.94, 7.12, 8.82], "O19": [9.85, 7.17, 2.62], "O22": [6.71, 8.86, 8.51], "Sr70": [6.06, 6.59, 7.93], "Sr72": [8.93, 0.97, 6.85], "Ti103": [5.14, 1.74, 6.39]}}]}